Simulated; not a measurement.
{"formula": "KPb2Cl5", "space_group": "P2_1/c", "property": "the elastic constants, and the bulk, shear and Young's moduli, in HSE06+D3", "method": {"name": "small strains in HSE06, starting from the crystal as relaxed in HSE06+D3", "program": "dft", "run_in": "HSE06+D3", "as_run": ["The DFT code strained the relaxed crystal in HSE06+D3. Its stresses are corrected for a coarse k-mesh by runs of r²SCAN+rVV10."], "in_general": "The crystal is relaxed in HSE06, with D3 dispersion if its ground state is in HSE06+D3 or has layers, chains or molecules, and strained slightly along each independent direction, in its magnetic order. Each cell's atoms are relaxed on a coarse k-mesh, and r²SCAN's change of stress on a fine one corrects for that, except in magnetic, correlated or nearly gapless insulators. The moduli are Hill's means at 0 K. The DFT code relaxes the crystal and each strained cell's atoms, and gives the stresses. Our own scripts combine them and fit the constants."}, "notes": ["The DFT code strained the relaxed crystal in HSE06+D3. Its stresses are corrected for a coarse k-mesh by runs of r²SCAN+rVV10."], "structure": {"cell": {"a": 8.765, "b": 7.835, "c": 12.39, "beta": 89.99}, "sites": [["K", "4e", 0.0092, 0.0508, 0.33], ["Pb", "4e", 0.2451, 0.5669, 0.4936], ["Pb", "4e", 0.5067, 0.0112, 0.3249], ["Cl", "4e", 0.0414, 0.1782, 0.0849], ["Cl", "4e", 0.2642, 0.689, 0.7213], ["Cl", "4e", 0.2707, 0.1567, 0.8118], ["Cl", "4e", 0.2755, 0.539, 0.9987], ["Cl", "4e", 0.4576, 0.1666, 0.0985]], "relaxed_in": "HSE06+D3", "starting_structure": "a measured one from the Crystallography Open Database"}, "values": {"bulk_modulus_in_HSE06+D3_in_GPa": 28, "shear_modulus_in_HSE06+D3_in_GPa": 13, "Young's_modulus_in_HSE06+D3_in_GPa": 34}, "notes_on_the_results": {"notes": ["Elastic constants in GPa (atoms relaxed under strains of about 1%, x along a and y in the plane of a and b): C₁₁ = 48.2, C₁₂ = 21.8, C₁₃ = 22.5, C₂₂ = 40.4, C₂₃ = 17.0, C₃₃ = 41.5, C₄₄ = 13.9, C₅₅ = 13.5, C₆₆ = 17.2, C₁₅ = 0.8, C₂₅ = 0.0, C₃₅ = 0.2, C₄₆ = 0.1.", "A polycrystal, by Hill's mean: bulk modulus 27.8 GPa, shear modulus 13.3 GPa, Young's modulus 34.5 GPa, Poisson's ratio 0.29.", "Held at HSE06+D3's lattice and not its own, and with its atoms relaxed, r²SCAN+rVV10 gives a bulk modulus of 31.2 GPa and a shear modulus of 14.0 GPa."]}, "run_times": {"this_calculation": ["r²SCAN+rVV10 relaxation in a fixed cell for the elastic constants, 9 runs (32 atoms, 24 k-points): from 68 s (5 steps) to 4.0 min (7 steps) on 16 vCPUs, summing to 25 min.", "HSE06+D3 relaxation in a fixed cell for the elastic constants, 8 runs (32 atoms, 4 k-points): from 10 min (4 steps) to 18 min (5 steps) on 16 vCPUs, summing to 1.8 h.", "r²SCAN+rVV10 single point for the elastic constants, 8 runs (32 atoms, 4 k-points): 33 to 42 s each on 4 vCPUs (Intel Xeon), summing to 5.0 min.", "r²SCAN+rVV10 single point for the elastic constants, 8 runs (32 atoms, 24 k-points): 12 to 35 s each on 16 vCPUs, summing to 2.8 min.", "Together these used 36 vCPU-hours."]}}